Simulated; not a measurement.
{"formula": "NbC", "space_group": "Fm-3m", "property": "the elastic constants, and the bulk, shear and Young's moduli", "method": {"name": "small strains, starting from the crystal as relaxed in SCAN", "program": "VASP 6.6.1", "run_in": "SCAN", "as_run": ["VASP strained the relaxed crystal, in SCAN."], "in_general": "The cell is strained slightly along each independent direction, its atoms are relaxed, and the elastic constants are read from the stresses, in the ground state's own method and magnetic order. The moduli are Hill's means for a dense polycrystal at 0 K. They say how a perfect crystal gives at first, and nothing of when it yields or breaks. Our DFT code, VASP or ABINIT gives the forces and stresses, and our own scripts fit the constants to them. Outside our DFT code they also relax the atoms, and they correct VASP's stress for its cutoff."}, "notes": ["VASP strained the relaxed crystal, in SCAN."], "structure": {"cell": {"a": 4.474}, "sites": [["Nb", "4a", 0, 0, 0], ["C", "4b", 0.5, 0.5, 0.5]], "relaxed_in": "SCAN", "starting_structure": "a measured one from the Crystallography Open Database"}, "values": {"bulk_modulus_in_GPa": 315, "shear_modulus_in_GPa": 217, "Young's_modulus_in_GPa": 529}, "notes_on_the_results": {"notes": ["Elastic constants in GPa (atoms relaxed under strains of about 2%): C₁₁ = 690, C₁₂ = 127, C₄₄ = 182.", "A polycrystal, by Hill's mean: bulk modulus 315 GPa, shear modulus 217 GPa, Young's modulus 529 GPa, Poisson's ratio 0.22."]}, "run_times": {"this_calculation": ["The learned potential PET-OMat, finite-difference Hessian to precondition DFT's relaxation, 2 runs (2 atoms): 1 s each on 4 vCPUs (AMD EPYC).", "VASP, SCAN relaxation in a fixed cell for the elastic constants, 2 runs (2 atoms, 26×26×26 k-mesh, 1 step): 3.6 to 4.0 min each on 16 vCPUs (Intel Xeon).", "Together these used 2.0 vCPU-hours."]}}